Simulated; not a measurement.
{"formula": "Y2Pd3Au3", "space_group": "R32", "property": "plasma frequency and Fermi velocity", "method": {"name": "r²SCAN", "program": "The DFT code and BoltzTraP2 26.3.1", "known_error": "In our tests on 28 metals, its plasma frequencies missed the measured ones by 13% in the median and were mostly too high, most of all in the magnets Fe and FeSn, at 1.7 and 2.6 times the measured."}, "notes": ["BoltzTraP2 interpolated the bands from 170 irreducible k-points. The sums over the Fermi surface are at 300 K, without spin–orbit coupling. The plasma frequency is Drude's, unscreened. All electrons are taken to have one mean free path λ, which isn't calculated. Correlations that make electrons heavier are left out."], "values": {"plasma_frequency_eV": 4.27, "rms_fermi_velocity_1e5_m_per_s": 5.2, "resistivity_times_mean_free_path_1e-16_ohm_m2": 15.1, "lowest_plasma_frequency_eV": 4.2, "highest_plasma_frequency_eV": 4.31, "resistivity_times_mean_free_path_along_best_axis_1e-16_ohm_m2": 14.7, "resistivity_times_mean_free_path_along_worst_axis_1e-16_ohm_m2": 16.0}, "structure": {"cell": {"a": 7.368, "c": 9.726}, "sites": [["Y", "6c", 0, 0, 0.246], ["Pd", "9d", 0.2369, 0, 0], ["Au", "9e", 0.7599, 0, 0.5]], "relaxed_in": "r²SCAN", "starting_structure": "a calculated one from the Alexandria database"}, "ground_state": {"method": "r²SCAN", "program": "dft", "energy_above_hull_meV_per_atom": 89, "magnetic_order": "none"}, "notes_on_the_results": {"notes": ["The plasma frequency is 4.31 eV in the ab plane and 4.20 along c, with a root mean square of 4.27. On their own k-mesh, these sums have 0.49 states per eV and atom at the Fermi level.", "The resistivity times λ is 14.7 × 10⁻¹⁶ Ω m² in the ab plane and 16.0 along c, with a harmonic mean of 15.1."]}, "run_times": {"this_property": ["r²SCAN single point with band energies (8 atoms, 324 k-points, bands at 58 k-points): 39 s on 4 vCPUs (Intel Xeon).", "r²SCAN single point with band energies, 2 runs (8 atoms, 324 k-points): 12 s (bands at 170 k-points) and 16 s (bands at 320 k-points) on 16 vCPUs (AMD EPYC).", "BoltzTraP2, band interpolation and Boltzmann transport, 2 runs (8 atoms, 3 bands): 5 s (58 irreducible k-points) and 6 s (170 irreducible k-points) on 4 vCPUs (AMD EPYC).", "Together these used 11 vCPU-minutes."]}}